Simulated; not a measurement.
{"material": "amorphous SiO₂/largely crystalline HfO₂ with an oxide layer of 50% Ba and 50% Dy", "family": "dipole layers between amorphous silica and largely crystalline hafnia", "design": {"dopant": "Dy", "codopant": "Ba", "share": 50}, "added_cations_1e14_per_cm2": {"Ba": 3.63, "Dy": 3.63}, "method": "Learned potentials made this structure. NEP89 quenched the two films, and PET-MAD relaxed them, and then, with every mass set to 25 u, melted the middle of the stack at 5000 K, held it at 3200 K for 4.5 ps, cooled it to 1400 K in 9 ps and then to 100 K, and relaxed it. r²SCAN in our DFT code at 500 eV (PAW, Γ point, dipole correction) then relaxed it for up to 12 steps, towards 0.12 eV/Å. Atoms tagged 0 stayed where the potentials put them, and those tagged 2 moved as one body. The undoped stacks' and crystalline oxides' values were calculated beforehand in our DFT code, with the same PAW files. A threshold shift is the vacuum step of a blank, which is the same stack with a layer of HfO₂, less this stack's. The learned potential is poor for open 4f shells, so it melted Y in place of Dy, and only the DFT relaxation tells the two apart. There Dy is trivalent, with its 4f electrons held in the core, so their levels are left out of the gap.", "check_against_measurements": "This method missed its check: for six elements, differences between mean shifts were 0.32 V off, where 0.25 was allowed and predicting no change gives 0.44. That supports a large change's direction, and not its size. The other quantities are unchecked. No measured shift was compared for Ba. Measured with Dy alone, in other stacks: about −0.25 V from a 1 nm cap, of which an unknown share reached the interface (Van Elshocht et al., Journal of Vacuum Science and Technology B 27, 209, 2009).", "limits": "There is no silicon channel, gate metal or fixed charge, and the layer was put at the interface by hand. The potentials have no explicit long-range electrostatics. PET-MAD's energies favour large dipoles more than r²SCAN's do, so it probably exaggerates differences between layers. The slab's free faces can set its gap. The melt's height is fixed by an assumed volume for each oxide, which the added thickness mostly repeats.", "note": "This is one small glass. Its step scatters from glass to glass by 0.6 to 1.2 V, depending on the layer, so only the mean of many is a prediction. A state's shares are as our DFT code divides it among the atoms, and another division would give other shares.", "caution": "Some of these results are doubtful; see the notes after them.", "zero_of_the_shifts": "The blank only adds HfO₂ to HfO₂, which should shift nothing, yet its vacuum step lies 0.26 ± 0.05 V from that of the stack with no layer, for an unknown cause. So the zero of these shifts is unsure by about that much, and those from the blank were mostly more negative than the measured ones.", "threshold_shift_of_all_cells_V": {"mean": -0.98, "standard_error": 0.08, "cells": 128, "mean_from_the_stack_with_no_layer": -0.715}, "r2SCAN": {"vacuum_step_hafnia_less_silica_eV": 0.954, "slab_gap_eV": 2.778, "highest_filled_state_shares": {"O": 0.95, "Si": 0.0, "Hf": 0.03, "Dy": 0.01, "Ba": 0.01}, "lowest_empty_state_shares": {"O": 0.63, "Si": 0.27, "Hf": 0.0, "Dy": 0.06, "Ba": 0.04}, "threshold_shift_V": -1.838, "largest_force_left_eV_per_angstrom": 0.081, "dopants": {"Ba": {"effective_coordination_number": 4.65, "oxygen_bond_angstrom": 2.633, "share_of_its_oxygens_on_Si": 0.12, "share_of_its_oxygens_on_Hf": 0.75}, "Dy": {"effective_coordination_number": 4.68, "oxygen_bond_angstrom": 2.202, "share_of_its_oxygens_on_Si": 0.18, "share_of_its_oxygens_on_Hf": 0.71}}, "Si_O_Si_bridges": 46, "oxygens_on_one_Si": 4, "O_O_bonds": 0}, "structure_from_the_learned_potentials": {"cell_angstrom": [10.5, 10.5, 29.0], "elements": "O Si O O O O Si O O O Si O O Si O O Si Si Si O O Si O O O Si Si O Si O O O Si O O Si Si O O Si O Si O Si O O O O Si Si O O Si O O Si O O Si O O O O O O O Si O O O Si O O O Hf O O O O O Hf O O Hf O O Hf O O O Hf O O O Hf O O O Hf O Hf O O O O O O O O O O O Hf O O Hf Hf Hf O O Hf O O Hf Hf Hf Hf Hf Hf Hf O O O Hf Hf Hf O O O O O O Hf O Dy O O O O O Ba O O O Dy Ba Dy O O Dy Ba Ba", "tags": "010010001011001101110100101100110100100110001000000100100001011101101111112212221112112212212112212111222112122222112122222121222111111121111212111111111111111111", "positions_angstrom": [[7.891, 5.193, 6.149], [9.207, 1.747, 10.246], [6.822, 0.282, 7.878], [1.609, 0.13, 7.829], [1.89, 1.511, 10.113], [0.536, 1.276, 5.707], [8.693, 3.921, 6.813], [8.406, 7.182, 7.85], [3.513, 9.03, 11.897], [0.491, 7.145, 7.742], [8.867, 4.67, 9.923], [7.707, 1.815, 9.7], [2.058, 3.404, 5.199], [9.74, 7.282, 8.789], [9.796, 6.052, 9.931], [7.22, 9.194, 9.767], [4.563, 2.6, 8.087], [2.664, 7.768, 11.317], [2.262, 4.987, 11.35], [7.471, 5.181, 10.49], [5.439, 8.671, 7.582], [8.552, 9.328, 10.668], [3.94, 5.146, 5.06], [1.858, 6.798, 5.469], [2.456, 5.15, 9.71], [4.308, 0.776, 5.759], [5.913, 5.611, 10.937], [1.15, 8.123, 11.738], [6.03, 9.64, 8.732], [7.02, 7.79, 5.676], [5.963, 9.767, 12.202], [4.011, 1.088, 11.699], [7.302, 1.797, 8.145], [9.694, 8.604, 9.747], [4.41, 7.724, 5.314], [0.564, 7.515, 6.146], [6.571, 8.237, 12.616], [9.622, 7.086, 5.518], [4.414, 2.258, 5.01], [3.183, 2.202, 10.817], [9.119, 0.339, 11.138], [1.221, 1.483, 8.631], [6.127, 2.892, 8.185], [3.434, 6.524, 5.796], [5.439, 4.51, 11.938], [3.928, 3.719, 7.133], [5.436, 10.142, 5.401], [4.317, 1.161, 7.35], [8.194, 6.815, 6.27], [3.628, 3.622, 5.544], [8.135, 2.38, 6.861], [3.082, 6.302, 11.95], [0.884, 2.815, 6.128], [3.536, 6.479, 7.406], [10.141, 1.445, 8.979], [1.424, 10.497, 6.207], [8.848, 4.271, 8.373], [2.868, 0.084, 5.471], [5.616, 8.594, 5.965], [9.421, 3.31, 10.767], [0.703, 9.109, 5.888], [6.054, 7.15, 11.531], [2.761, 3.453, 11.745], [4.849, 10.081, 9.755], [10.112, 3.799, 6.04], [4.076, 2.682, 9.594], [3.526, 6.245, 9.028], [1.507, 2.741, 7.644], [5.014, 5.829, 9.554], [8.256, 8.471, 12.082], [4.602, 10.081, 11.36], [3.024, 7.653, 9.725], [6.742, 3.43, 20.134], [5.267, 9.029, 17.187], [10.097, 0.664, 22.461], [8.349, 10.047, 22.174], [8.269, 3.63, 18.194], [6.597, 9.725, 23.985], [8.348, 7.324, 21.982], [8.345, 2.074, 21.974], [10.075, 4.851, 18.55], [3.133, 1.383, 20.172], [8.343, 6.133, 18.412], [4.846, 8.578, 23.563], [10.315, 8.692, 19.949], [0.723, 9.096, 17.122], [1.346, 8.58, 23.566], [1.346, 4.801, 22.176], [0.111, 1.606, 14.955], [4.846, 10.048, 22.171], [8.346, 3.325, 23.56], [0.928, 1.184, 18.189], [8.347, 4.799, 22.174], [5.347, 1.526, 17.959], [8.348, 7.571, 19.801], [3.098, 2.033, 23.93], [3.101, 7.284, 23.939], [6.476, 8.63, 19.888], [6.596, 5.913, 22.465], [2.944, 5.985, 16.227], [10.105, 10.102, 18.518], [9.984, 3.399, 20.022], [4.844, 4.8, 22.175], [6.593, 7.285, 23.933], [6.596, 2.033, 23.928], [3.081, 6.169, 20.328], [10.14, 6.172, 20.326], [4.843, 7.325, 21.979], [4.629, 4.059, 19.154], [4.844, 2.074, 21.974], [10.093, 2.031, 23.933], [1.346, 10.049, 22.173], [3.096, 0.664, 22.459], [1.343, 7.327, 21.984], [0.304, 7.31, 14.554], [8.351, 2.24, 19.8], [8.348, 8.577, 23.565], [3.154, 4.967, 18.081], [3.095, 9.726, 23.986], [1.343, 2.076, 21.976], [4.845, 3.325, 23.56], [10.098, 9.724, 23.99], [10.094, 7.282, 23.942], [1.425, 7.44, 19.898], [10.096, 5.915, 22.468], [1.226, 2.236, 19.831], [1.345, 3.327, 23.562], [6.598, 0.662, 22.458], [3.095, 5.915, 22.467], [5.321, 2.852, 16.339], [10.049, 0.855, 20.34], [10.422, 4.234, 16.684], [6.622, 0.894, 20.282], [6.61, 4.914, 18.672], [4.755, 7.569, 19.848], [5.022, 2.256, 19.874], [6.596, 4.473, 23.988], [6.557, 6.177, 20.332], [8.475, 8.894, 18.242], [8.586, 1.01, 18.084], [3.042, 8.647, 19.502], [10.096, 4.472, 23.99], [1.429, 7.392, 16.219], [3.094, 4.473, 23.99], [10.228, 6.847, 12.578], [3.347, 3.352, 16.966], [0.828, 5.098, 12.074], [1.623, 4.028, 19.025], [2.908, 8.545, 15.561], [7.128, 2.351, 15.469], [6.243, 2.431, 13.048], [6.315, 7.852, 14.116], [4.393, 2.444, 14.665], [1.181, 6.452, 18.121], [4.85, 7.376, 15.992], [1.924, 3.589, 14.897], [9.131, 2.455, 16.334], [5.95, 4.696, 16.733], [4.822, 6.469, 18.197], [6.696, 10.134, 18.307], [3.112, 10.47, 17.472], [1.052, 10.087, 14.116]]}, "structure_after_r2SCAN": {"cell_angstrom": [10.5, 10.5, 29.0], "elements": "O Si O O O O Si O O O Si O O Si O O Si Si Si O O Si O O O Si Si O Si O O O Si O O Si Si O O Si O Si O Si O O O O Si Si O O Si O O Si O O Si O O O O O O O Si O O O Si O O O Hf O O O O O Hf O O Hf O O Hf O O O Hf O O O Hf O O O Hf O Hf O O O O O O O O O O O Hf O O Hf Hf Hf O O Hf O O Hf Hf Hf Hf Hf Hf Hf O O O Hf Hf Hf O O O O O O Hf O Dy O O O O O Ba O O O Dy Ba Dy O O Dy Ba Ba", "tags": "010010001011001101110100101100110100100110001000000100100001011101101111112212221112112212212112212111222112122222112122222121222111111121111212111111111111111111", "positions_angstrom": [[7.891, 5.193, 6.149], [9.242, 1.781, 10.212], [6.822, 0.282, 7.878], [1.609, 0.13, 7.829], [1.875, 1.53, 10.115], [0.536, 1.276, 5.707], [8.693, 3.921, 6.813], [8.406, 7.182, 7.85], [3.52, 9.052, 11.858], [0.491, 7.145, 7.742], [8.885, 4.683, 9.922], [7.729, 1.844, 9.69], [2.058, 3.404, 5.199], [9.74, 7.282, 8.789], [9.77, 6.084, 9.92], [7.253, 9.209, 9.726], [4.563, 2.6, 8.087], [2.661, 7.813, 11.24], [2.246, 5.038, 11.296], [7.472, 5.115, 10.494], [5.439, 8.671, 7.582], [8.63, 9.375, 10.556], [3.94, 5.146, 5.06], [1.858, 6.798, 5.469], [2.475, 5.185, 9.66], [4.308, 0.776, 5.759], [5.928, 5.629, 10.899], [1.129, 8.161, 11.528], [6.03, 9.64, 8.732], [7.02, 7.79, 5.676], [6.009, 9.772, 12.137], [3.999, 1.1, 11.691], [7.302, 1.797, 8.145], [9.741, 8.686, 9.597], [4.41, 7.724, 5.314], [0.564, 7.515, 6.146], [6.735, 8.277, 12.464], [9.622, 7.086, 5.518], [4.414, 2.258, 5.01], [3.178, 2.224, 10.819], [9.177, 0.368, 11.073], [1.221, 1.483, 8.631], [6.127, 2.892, 8.185], [3.434, 6.524, 5.796], [5.386, 4.554, 11.887], [3.928, 3.719, 7.133], [5.436, 10.142, 5.401], [4.317, 1.161, 7.35], [8.194, 6.815, 6.27], [3.628, 3.622, 5.544], [8.135, 2.38, 6.861], [3.076, 6.351, 11.886], [0.884, 2.815, 6.128], [3.536, 6.479, 7.406], [10.131, 1.467, 8.914], [1.424, 10.497, 6.207], [8.848, 4.271, 8.373], [2.868, 0.084, 5.471], [5.616, 8.594, 5.965], [9.474, 3.326, 10.733], [0.703, 9.109, 5.888], [6.126, 7.179, 11.442], [2.742, 3.5, 11.693], [4.865, 10.113, 9.747], [10.112, 3.799, 6.04], [4.072, 2.672, 9.585], [3.565, 6.266, 9.018], [1.507, 2.741, 7.644], [5.062, 5.846, 9.496], [8.371, 8.505, 11.933], [4.618, 10.102, 11.356], [3.103, 7.696, 9.669], [7.335, 3.812, 19.706], [5.786, 9.336, 16.934], [10.701, 1.055, 22.005], [8.954, 10.439, 21.718], [8.841, 4.01, 17.76], [7.202, 10.117, 23.53], [8.952, 7.715, 21.526], [8.949, 2.466, 21.519], [10.641, 5.233, 18.13], [3.728, 1.764, 19.7], [8.93, 6.517, 17.963], [5.451, 8.97, 23.107], [10.923, 9.094, 19.48], [1.279, 9.507, 16.619], [1.95, 8.971, 23.111], [1.95, 5.193, 21.721], [0.591, 1.96, 14.587], [5.45, 10.44, 21.716], [8.95, 3.716, 23.105], [1.529, 1.574, 17.722], [8.952, 5.19, 21.719], [5.962, 1.881, 17.527], [8.958, 7.95, 19.36], [3.702, 2.424, 23.474], [3.706, 7.675, 23.483], [7.104, 9.031, 19.486], [7.201, 6.304, 22.01], [3.494, 6.3, 15.893], [10.69, 10.502, 18.06], [10.566, 3.778, 19.578], [5.449, 5.192, 21.719], [7.198, 7.676, 23.478], [7.2, 2.424, 23.472], [3.679, 6.548, 19.851], [10.721, 6.565, 19.873], [5.447, 7.717, 21.523], [5.228, 4.414, 18.753], [5.449, 2.466, 21.519], [10.697, 2.423, 23.478], [1.95, 10.441, 21.718], [3.7, 1.055, 22.004], [1.948, 7.719, 21.528], [0.744, 7.587, 14.335], [8.939, 2.621, 19.364], [8.952, 8.969, 23.109], [3.737, 5.35, 17.759], [3.7, 10.117, 23.531], [1.947, 2.468, 21.521], [5.449, 3.716, 23.104], [10.702, 10.116, 23.534], [10.698, 7.674, 23.487], [2.022, 7.847, 19.486], [10.7, 6.306, 22.012], [1.814, 2.605, 19.384], [1.949, 3.719, 23.107], [7.203, 1.053, 22.003], [3.7, 6.307, 22.011], [5.847, 3.203, 15.976], [10.646, 1.24, 19.867], [10.938, 4.645, 16.222], [7.229, 1.274, 19.822], [7.189, 5.293, 18.258], [5.37, 7.998, 19.41], [5.62, 2.617, 19.453], [7.2, 4.865, 23.532], [7.169, 6.576, 19.879], [9.075, 9.272, 17.786], [9.167, 1.397, 17.61], [3.623, 9.036, 19.054], [10.7, 4.864, 23.535], [2.0, 7.728, 15.875], [3.699, 4.865, 23.534], [10.308, 6.947, 12.637], [3.934, 3.716, 16.624], [0.815, 5.171, 11.996], [2.175, 4.406, 18.587], [3.475, 8.841, 15.168], [7.629, 2.745, 14.974], [6.542, 2.454, 12.75], [6.742, 7.891, 13.97], [4.844, 2.486, 14.43], [1.732, 6.845, 17.728], [5.356, 7.64, 15.731], [2.436, 3.884, 14.654], [9.606, 2.862, 15.91], [6.503, 5.06, 16.309], [5.435, 6.796, 17.83], [7.292, 10.499, 17.896], [3.714, 10.878, 16.995], [1.42, 10.371, 13.905]]}, "notes_on_the_results": {"known_limit": "Where our DFT code holds a lanthanide's 4f shell in the core, it uses pslibrary's PAW files with an added f projector. That projector was set by agreement with VASP, so a repeat in VASP isn't wholly independent. "}, "run_times": ["melt and quench of 2 cells with the learned potential PET-MAD, 64 runs (162 atoms): 2,044 to 5,319 s each on 4 vCPUs (AMD EPYC, Intel Xeon).", "r²SCAN relaxation in our DFT code, 128 runs (162 atoms): 120 to 1,355 s each on 16 vCPUs (AMD EPYC, Intel Xeon).", "HSE06 single point in our DFT code, 4 runs (162 atoms): 487 to 841 s each on 16 vCPUs (AMD EPYC)."]}